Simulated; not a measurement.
{"formula": "TaPd2Au6", "space_group": "C2/m", "property": "relaxed structure and formation energy", "method": {"name": "r²SCAN", "program": "our DFT code", "known_error": "On alloys and other crystals with few anions or none in our tests, it missed measured formation enthalpies by 0.05 eV per atom and volumes by 1.5% on average. Its competing phases and elements may have used any of our builds. Put on one zero, their energies agreed within 0.13 meV per atom in nine of ten, but about one magnetic run in fifty ended in another state."}, "notes": ["A learned potential took the relaxation's first steps, and DFT finished it. No distortion of lower symmetry was looked for, except any that an order of spins or orbitals brings, so the crystal may be unstable against one.", "The values with spin–orbit coupling rest on a further run, with no atom moved. All the others leave it out. In our tests on six compounds, our DFT code and VASP differed by 0.01 eV per atom on average in the coupling's effect on the formation energy.", "The hull is built from a list of measured and predicted phases of these elements, in the same method. Most of those were relaxed by a learned potential and then loosely by DFT, which in a few left the potential's cell as it was.", "In our tests the cohesive energies of 22 transition metals missed by 0.4 eV per atom on average, and a compound carries its elements' errors in proportion.", "The states at the Fermi level are averaged over about 0.1 eV.", "A label such as Au1 counts that element's sites, in the structure's order.", "The formation energy is relative to bcc Ta, fcc Pd (ferromagnetic in r²SCAN, unlike the real metal; the moments lower that metal by about 10 meV per Pd atom) and fcc Au.", "Our list of phases has no other structure of this formula, so none was compared."], "values": {"formation_energy_eV_per_atom": -0.131, "energy_above_hull_meV_per_atom": 53, "cohesive_energy_eV_per_atom": 4.21, "band_gap_eV": 0.0, "states_at_fermi_level_per_eV_per_atom": 0.58, "unenhanced_sommerfeld_coefficient_mJ_per_K2_per_mol_of_atoms": 1.37, "density_g_per_cm3": 17.25, "volume_Å3_per_atom": 16.85, "magnetic_order": "none", "formation_energy_with_spin_orbit_eV_per_atom": -0.144, "band_gap_with_spin_orbit_eV": 0.0, "states_at_fermi_level_with_spin_orbit_per_eV_per_atom": 0.59, "dimensions_of_bonding": 3, "is_polar": false, "nearest_neighbours_Å": {"Ta–Pd": 2.79, "Pd–Au": 2.81, "Au–Au": 2.82}, "neighbours": {"Ta": "4 Pd at 2.79 Å and 8 Au (4 at 2.81, 2 at 2.87 and 2 at 2.89 Å) [cuboctahedron]", "Pd": "2 Ta at 2.79 Å, 9 Au at 2.81 to 3.04 Å and 1 Pd at 2.98 Å [cuboctahedron]", "Au1": "4 Pd (2 at 2.81 and 2 at 2.93 Å), 7 Au at 2.84 to 2.95 Å and 1 Ta at 2.87 Å [cuboctahedron]", "Au2": "8 Au at 2.82 to 3.07 Å, 3 Pd (2 at 2.86 and 1 at 3.04 Å) and 1 Ta at 2.89 Å [cuboctahedron]", "Au3": "2 Pd at 2.81 and 2.82 Å, 2 Ta at 2.81 Å and 8 Au at 2.82 to 3.07 Å [cuboctahedron]"}, "shortest_distances_of_other_pairs_Å": {"Ta–Ta": 3.94}, "lowest_mixture_of_other_formulas": [{"formula": "TaPd2Au2", "space_group": "C2/m", "share_of_atoms": 0.556, "formation_energy_eV_per_atom": -0.331, "structure_is_from": "Alexandria"}, {"formula": "Au", "share_of_atoms": 0.444}], "energy_above_that_mixture_meV_per_atom": 53}, "structure": {"cell": {"a": 12.548, "b": 3.942, "c": 6.484, "beta": 108.92}, "sites": [["Ta", "2a", 0, 0, 0], ["Pd", "4i", 0.4501, 0, 0.6792], ["Au", "4i", 0.1089, 0, 0.6738], ["Au", "4i", 0.2176, 0, 0.3354], ["Au", "4i", 0.3387, 0, 0.9929]], "relaxed_in": "r²SCAN", "before_relaxation": {"source": "a calculated one from the Alexandria database", "space_group": "C2/m", "cell": {"a": 12.628, "b": 3.963, "c": 6.574, "beta": 108.77}, "sites": [["Ta", "2a", 0, 0, 0], ["Pd", "4i", 0.4499, 0, 0.6806], ["Au", "4i", 0.1087, 0, 0.6722], ["Au", "4i", 0.2183, 0, 0.3351], ["Au", "4i", 0.3385, 0, 0.9938]]}}, "notes_on_the_results": {"notes": ["No lower state came from starting with parallel or opposed spins."]}, "run_times": {"relaxation_and_ground_state": ["The learned potential PET-MAD, first guess at the structure, which DFT may not use (9 atoms): 11 s on 4 vCPUs (AMD EPYC).", "Our DFT code, r²SCAN single point, 6 runs (9 atoms): from 12 s (240 k-points, light settings) to 20 s (288 k-points, light settings) on 4 vCPUs (AMD EPYC), summing to 89 s.", "Our DFT code, r²SCAN single point, 8 runs: from 8 s (9 atoms, 225 k-points, spin-polarised, light settings) to 45 s (18 atoms, 144 k-points, spin-polarised, light settings) on 16 vCPUs (AMD EPYC), summing to 2.7 min.", "Our DFT code, r²SCAN relaxation, 2 runs (9 atoms, 5 steps): 13 s (270 k-points) and 27 s (640 k-points) on 16 vCPUs (AMD EPYC).", "Our DFT code, r²SCAN single point with band energies (9 atoms, 300 k-points, bands at 424 k-points): 22 s on 16 vCPUs (AMD EPYC).", "Our DFT code, r²SCAN single point with density of states (9 atoms, 135 k-points, 1,080-point k-mesh for the density of states): 13 s on 16 vCPUs (AMD EPYC).", "Our DFT code, r²SCAN+SOC single point with density of states (9 atoms, 135 k-points, 1,080-point k-mesh for the density of states): 45 s on 16 vCPUs (AMD EPYC).", "Together these used 82 vCPU-minutes."]}}